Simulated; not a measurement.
{"formula": "CaV2O6", "space_group": "C2/m", "property": "spin–orbit splittings at the band edges", "method": {"name": "r²SCAN with spin–orbit coupling", "program": "dft", "known_error": "In our tests on 11 semiconductors with no atom heavier than tellurium, r²SCAN's split-off energies were typically 5% under the measured ones (in Carrier and Wei, arXiv:cond-mat/0403409), while its gaps are usually too narrow, and its spin splittings have had only one test against measurement (Sakano et al., arXiv:1205.3005)."}, "notes": ["The bands, and so the gap, were made self-consistent with spin–orbit coupling, with no atom moved.", "The crystal has an inversion, which with time reversal keeps every level twofold, so no band's spins are split.", "Coordinates of k are in the reciprocal axes of the conventional cell.", "The remaining notes are on the crystal's structure and ground state.", "A crystal with this formula and space group has been made, but this one began from another, predicted structure, and needn't have the same arrangement of atoms.", "In our tests on thirteen oxides of pentavalent V, the gap in r²SCAN was from 13% narrower than the measured one to 30% wider, and more often wider."], "caution": "The crystal's structure or ground state is in some doubt; see the notes after the results.", "structure": {"cell": {"a": 10.111, "b": 3.636, "c": 7.131, "beta": 103.51}, "sites": [["Ca", "2a", 0, 0, 0], ["V", "4i", 0.2362, 0, 0.6712], ["O", "4i", 0.0901, 0, 0.7282], ["O", "4i", 0.246, 0, 0.3964], ["O", "4i", 0.36, 0, 0.874]], "relaxed_in": "r²SCAN", "starting_structure": "a calculated one from the Alexandria database"}, "values": {"r²SCAN_gap_without_the_coupling_eV": 3.2, "r²SCAN_gap_with_the_coupling_eV": 3.2, "valence_top_at": "zone-boundary point k = (1, 0, 0)", "conduction_bottom_at": "zone-boundary point k = (0.5, 0.5, 0)", "valence_spin_splitting_meV": 0, "valence_spin_splitting_coefficient_α_eV_Å": 0, "conduction_spin_splitting_meV": 0, "conduction_spin_splitting_coefficient_α_eV_Å": 0}, "ground_state": {"method": "r²SCAN", "program": "dft", "energy_above_hull_meV_per_atom": 0, "magnetic_order": "none"}, "notes_on_the_results": {"notes": ["Without the coupling, neither edge is a threefold level that lies clear of the other bands, so no split-off energy is given.", "The remaining notes are on the crystal's structure and ground state.", "Only estimates put some other structures of this formula higher, so one may still be lower. They rest partly on stored DFT results in the DFT code's r²SCAN and the DFT code's r²SCAN+rVV10, shifted by a fit to the scale of the DFT code's r²SCAN, and partly on a structure that a learned potential relaxed, and DFT didn't."]}, "run_times": {"this_property": ["r²SCAN+SOC single point with band energies (9 atoms, 100 k-points, with a search for the band edges over many further k-points): 9 s on 16 vCPUs (AMD EPYC)."]}}